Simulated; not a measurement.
{"formula": "La3Sc2Sn3", "space_group": "P6_3/mcm", "property": "a calculation that gave no result", "of": {"calculation": "magnetocrystalline anisotropy", "settings": {"functional": "r2SCAN", "self-consistent": false}}, "method": {"name": "magnetocrystalline anisotropy, for the crystal as relaxed in r²SCAN", "program": "dft"}, "notes": ["The remaining notes are on the crystal's structure and ground state.", "r²SCAN can give a metal moments that are too large, or that the real one lacks, and can choose the wrong order."], "structure": {"cell": {"a": 9.216, "c": 6.504}, "sites": [["La", "6g", 0.2567, 0, 0.25], ["Sc", "4d", "1/3", "2/3", 0], ["Sn", "6g", 0.6039, 0, 0.25]], "relaxed_in": "r²SCAN", "starting_structure": "a calculated one from the Alexandria database"}, "ground_state": {"method": "r²SCAN", "program": "dft", "energy_above_hull_meV_per_atom": 73, "magnetic_order": "ferromagnetic"}, "notes_on_the_results": {"notes": ["The anisotropy is not settled, since the spins' response to spin–orbit coupling could not be solved."]}, "run_times": {"this_calculation": ["r²SCAN single point with force-theorem magnetic anisotropy, stopped by an error (16 atoms, 96 k-points, spin-polarised): 94 s on 16 vCPUs (AMD EPYC)."]}}